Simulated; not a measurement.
{"formula": "Fr2KLuI6", "space_group": "Fm-3m", "property": "relaxed structure and formation energy", "method": {"name": "r²SCAN+rVV10", "program": "our DFT code", "known_error": "On compounds with a large volume per atom in our tests, it missed measured formation enthalpies by 0.06 eV per atom and volumes by 1.7% on average."}, "notes": ["A learned potential took the relaxation's first steps, and DFT finished it. No distortion of lower symmetry was looked for, except any that an order of spins or orbitals brings, so the crystal may be unstable against one.", "The values with spin–orbit coupling rest on a further run, with no atom moved. All the others leave it out. In our tests on six compounds, our DFT code and VASP differed by 0.01 eV per atom on average in the coupling's effect on the formation energy.", "The hull is built from a list of measured and predicted phases of these elements, in the same method. Most of those were relaxed by a learned potential and then loosely by DFT, which in a few left the potential's cell as it was.", "Our list of phases has no other structure of this formula, so none was compared.", "Nearly all the compounds of Fr from which the hull is built are copies of like elements' compounds, so a missing competing phase is likelier than usual.", "Francium has no stable isotope, so this crystal is radioactive.", "The gap of a halide in r²SCAN+rVV10 is typically 25 to 35% too narrow, by our tests.", "With spin–orbit coupling a gap in r²SCAN+rVV10 is usually too narrow, so it needn't be nearer the real one than the gap without."], "structure": {"cell": {"a": 12.428}, "sites": [["Fr", "8c", 0.25, 0.25, 0.25], ["K", "4a", 0, 0, 0], ["Lu", "4b", 0.5, 0.5, 0.5], ["I", "24e", 0.2632, 0, 0]], "relaxed_in": "r²SCAN+rVV10", "before_relaxation": {"source": "a guess, made by putting other elements into another crystal's structure, with its cell estimated from like compounds, by learned potentials and a fit to DFT's volumes", "space_group": "Fm-3m", "cell": {"a": 12.677}, "sites": [["Fr", "8c", 0.25, 0.25, 0.25], ["K", "4a", 0, 0, 0], ["Lu", "4b", 0.5, 0.5, 0.5], ["I", "24e", 0.264, 0, 0]]}}, "values": {"formation_energy_eV_per_atom": -1.658, "energy_above_hull_meV_per_atom": 29, "band_gap_eV": 3.93, "gap_is_direct": true, "least_direct_gap_eV": 3.93, "density_g_per_cm3": 4.92, "volume_Å3_per_atom": 47.99, "magnetic_order": "none", "formation_energy_with_spin_orbit_eV_per_atom": -1.641, "band_gap_with_spin_orbit_eV": 3.69, "least_direct_gap_with_spin_orbit_eV": 3.69, "dimensions_of_bonding": 3, "is_polar": false, "nearest_neighbours_Å": {"Lu–I": 2.94, "K–I": 3.27, "Fr–I": 4.4}, "neighbours": {"Fr": "12 I at 4.40 Å [FrI₁₂ cuboctahedron]", "K": "6 I at 3.27 Å [KI₆ octahedron]", "Lu": "6 I at 2.94 Å [LuI₆ octahedron]", "I": "1 Lu at 2.94 Å, 1 K at 3.27 Å and 4 Fr at 4.40 Å"}, "lowest_mixture_of_other_formulas": [{"formula": "Fr3Lu2I9", "space_group": "P6_3/mmc", "share_of_atoms": 0.467, "formation_energy_eV_per_atom": -1.672, "structure_is_by_analogy": true}, {"formula": "Fr3LuI6", "space_group": "P4_2/m", "share_of_atoms": 0.333, "formation_energy_eV_per_atom": -1.703, "structure_is_by_analogy": true}, {"formula": "KI", "space_group": "Fm-3m", "share_of_atoms": 0.2, "formation_energy_eV_per_atom": -1.693, "structure_is_from": "the Materials Project"}], "energy_above_that_mixture_meV_per_atom": 29}, "notes_on_the_results": {"notes": ["The formation energy is relative to bcc Fr (a calculated form, as the solid has never been made), bcc K, hcp Lu (ferromagnetic in r²SCAN+rVV10, unlike the real metal; the moments lower that metal by about 25 meV per Lu atom) and solid I₂.", "The relaxed crystal is itself among the listed phases, one built by analogy with a form of Cs₂KYI₆.", "No moments survive from a start with parallel spins.", "The band gap is direct, at Γ."]}, "run_times": {"relaxation_and_ground_state": ["The learned potential PET-MAD, first guess at the structure, which DFT may not use (10 atoms): 16 s on 4 vCPUs (AMD EPYC).", "Our DFT code, r²SCAN+rVV10 single point, 2 runs (10 atoms): 29 s (16 k-points) and 70 s (3×3×3 k-mesh, spin-polarised) on 4 vCPUs (Intel Xeon).", "Our DFT code, r²SCAN+rVV10 relaxation (10 atoms, 3×3×3 k-mesh, 6 steps): 3.0 min on 4 vCPUs (Intel Xeon).", "Our DFT code, r²SCAN+rVV10 relaxation (10 atoms, 5×5×5 k-mesh, 2 steps): 30 s on 16 vCPUs (Intel Xeon).", "Our DFT code, r²SCAN+rVV10 single point with band energies, 3 runs (10 atoms, 3×3×3 k-mesh): from 41 s (bands at 7 k-points) to 54 s (bands at 22 k-points) on 4 vCPUs (Intel Xeon), summing to 2.3 min.", "Our DFT code, r²SCAN+rVV10+SOC single point with band energies, 2 runs (10 atoms, 16 k-points): 2.2 min (bands at 8 k-points) and 4.1 min (with a search for the band edges over many further k-points) on 16 vCPUs (Intel Xeon).", "Together these used 2.3 vCPU-hours."]}}